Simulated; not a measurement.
{"step": "a step that breaks Si109–Si110 and Cl237–H238 and forms Si109–H238, Si110–Cl237 and Si110–H238, which the search gave in place of Si–Si + HCl → Si–Cl + H–Si", "site": "one of the stack's own Si–Si bonds", "place": "1.0 Å into the Si from interface 1, Si(001) under Si₄O₅N₂", "stack": "Si₄O₅N₂ on Si(001)", "model": "The clean cell has 236 atoms and is 11.5 × 11.5 Å in the plane. It repeats 18 Å of Si and 11 Å of amorphous Si₄O₅N₂, with no vacuum. In the plane the Si has r²SCAN's lattice constant (a = 5.444 Å). The film is one small, fully bonded network of about 2.4 g/cm³, which stands in for the glass. The channel's atoms with one, two and three bonds to O or N number 4, 4 and 1 at interface 1, and 4, 5 and 3 at interface 2. The cell is one of 48 networks that were annealed by switching bonds under a model of springs, with six H atoms on chosen sorts of site. The learned potential PET-MAD relaxed the lowest, and r²SCAN chose among eight for a low energy, a clean gap, a small field in the channel and a usual density. The cell was aged until 47 anneals and pushes with PET-MAD proposed nothing that r²SCAN put 0.01 eV lower. r²SCAN then relaxed its atoms and its period. A real interface has many local structures, and this is only one.", "method": "Plane-wave PAW DFT in our DFT code, with waves that fade out about a cutoff of 510 eV and end at 561, the one k-point (¼, ¼, ¼) and 0.01 eV of Gaussian smearing. A model of springs sketched routes for this step, with its possible partners and the sides from which they meet. PET-MAD and another learned potential followed those, and proposed 3 routes. The meta-GGA r²SCAN took a single point at each one's top, and relaxed the ends of each, with all atoms free in a fixed lattice. It ran a climbing-image nudged elastic band of five inner images on 2 of them, and the one with about the lowest top is given, with a preference for the named bonds and for low ends. The screened hybrid HSE06 then relaxed that route's ends and band again. The values in the double range-separated hybrid HISS are single points on HSE06's structures. The values in r²SCAN+rVV10 and the GGA RPBE are single points on r²SCAN's structures. The periodic images of each stage's fitted dipole are removed by this study's own model of layered dielectrics. Every functional's start, top and end were solved with a search for lower electronic states. This is one step at one site of one model, and another mechanism can be lower. The energies have no vibrations, tunnelling or temperature.", "known_errors": "Against 10 measured activation energies of H₂'s reaction with dangling bonds and of the H's loss, with zero-point terms, HSE06 was 0.35 eV off on average (16% of their size). That missed our marks, but beat predicting no change between like cases. The others' mean misses were: HISS 0.36 eV (17%), r²SCAN 0.39 eV (18%). At the Si and Ge of a channel, its barriers counted from H₂ in the gas were on average 0.33 eV too low (21%), and its energies to free an H atom 0.48 eV too high (18%). Some of the measured barriers count from H₂ dissolved in the oxide, which could move that first error by 0.1 eV (6%) either way. Those are all in Si, SiGe, SiC or SiO₂, and no other material's, passivant's or step's energy was checked. In 162 cases drawn at random, a wider search from another seed found a top over 0.1 eV lower in r²SCAN for 11, by up to 1.05 eV (65% of its barrier). In 124 cases, VASP's r²SCAN barrier on the same structures differed by 0.01 eV on average (0.9%).", "notes": ["The path was begun for the named step, so a more direct one between these ends can be much lower.", "In HSE06 and r²SCAN the step between the relaxed ends differs from its name, as Si109–H238 also forms, Si110–Cl237 also forms and Si109–Cl237 is parted at both ends."], "conventions": "The reaction energy is the end's less the start's. Each is this route's own local minimum, with the reactants or the products side by side, and their lowest form can lie well under it. Atoms keep their numbers in the clean stack, but for added ones and the site's own H, which follow those, and z runs across the layers. Each near atom is given in one periodic image, so a bond may cross the cell's edge. An IAO charge is an atom's charge in our DFT code's intrinsic atomic orbitals.", "bonds_in_HSE06": {"broken": ["Si109–Si110", "Cl237–H238"], "formed": ["Si109–H238", "Si110–Cl237", "Si110–H238"]}, "barrier_eV": {"HSE06": 1.24, "HISS": 1.29, "r²SCAN": 1.06, "r²SCAN+rVV10": 1.03, "RPBE": 1.38}, "reverse_barrier_eV": {"HSE06": 0.89, "HISS": 0.98, "r²SCAN": 0.82, "r²SCAN+rVV10": 0.81, "RPBE": 0.77}, "reaction_energy_eV": {"HSE06": 0.35, "HISS": 0.3, "r²SCAN": 0.24, "r²SCAN+rVV10": 0.22, "RPBE": 0.61}, "eV over the neutral site alone and HCl in the gas": {"start": {"HSE06": 0.0, "HISS": -0.03, "r²SCAN": -0.19, "r²SCAN+rVV10": -0.47, "RPBE": 0.32}, "top": {"HSE06": 1.24, "HISS": 1.26, "r²SCAN": 0.86, "r²SCAN+rVV10": 0.56, "RPBE": 1.7}, "end": {"HSE06": 0.35, "HISS": 0.27, "r²SCAN": 0.04, "r²SCAN+rVV10": -0.25, "RPBE": 0.93}}, "agreement_of_the_functionals": {"spread_of_the_barrier": "0.35 eV, or 28% of HSE06's barrier", "all_give_the_reaction_energy_one_sign": true}, "paths": {"HSE06": {"distance_along_it_angstrom": [0.0, 1.39, 2.1, 3.3, 4.67, 6.16, 7.85], "uncorrected_energy_eV": [0.0, 0.13, 0.2, 0.43, 0.62, 1.24, 0.35], "lengths_angstrom": {"Si109–Si110": [2.51, 2.51, 2.51, 2.51, 2.55, 2.89, 3.27], "Si109–Cl237": [5.76, 4.72, 4.34, 4.35, 3.77, 3.18, 3.12], "Si109–H238": [4.85, 4.34, 4.08, 3.18, 2.56, 1.85, 1.57], "Si110–Cl237": [6.14, 4.92, 4.44, 4.42, 3.77, 3.12, 2.24], "Si110–H238": [5.72, 5.21, 4.9, 3.73, 2.64, 1.78, 1.82], "Cl237–H238": [1.32, 1.32, 1.3, 1.28, 1.29, 1.71, 2.56]}}, "r²SCAN": {"distance_along_it_angstrom": [0.0, 1.52, 3.15, 4.68, 6.29, 7.31, 8.27], "uncorrected_energy_eV": [0.0, 0.13, 0.29, 0.54, 1.06, 0.43, 0.24], "lengths_angstrom": {"Si109–Si110": [2.51, 2.51, 2.51, 2.55, 2.89, 3.26, 3.25], "Si109–Cl237": [5.8, 4.68, 3.82, 3.86, 3.2, 3.3, 3.15], "Si109–H238": [4.87, 4.32, 3.4, 2.63, 1.86, 1.67, 1.59], "Si110–Cl237": [6.21, 4.89, 3.8, 3.88, 3.14, 3.11, 2.28], "Si110–H238": [5.76, 5.21, 4.21, 2.75, 1.78, 1.63, 1.77], "Cl237–H238": [1.33, 1.33, 1.28, 1.29, 1.71, 2.59, 2.57]}}}, "hydrogen's_vibrations_in_r²SCAN": {"moving_atoms_with_all_others_held": ["H238"], "harmonic_modes_per_cm": {"start": [650, 720, 2183], "top": ["742i", 778, 1259], "end": [668, 981, 1626]}, "zero_point_energy_to_add_eV": {"barrier": {"H": -0.094, "D": -0.066}, "reverse_barrier": {"H": -0.077, "D": -0.054}, "reaction_energy": {"H": -0.017, "D": -0.012}}}, "rates": {"about": "Estimates as (kT/h) exp(−barrier/kT), with any zero-point term above, and with no entropy or tunnelling. They are for atoms that already lie as at that end, so the supply of a reactant isn't in them. A barrier under 0.15 eV has none, nor has a path with no top between its ends, or an end that is held or that lies over a dip. The isotope ratio is from the harmonic partition functions of the modes above. An error of 0.1 eV is a factor of 18 at 125 °C, and of 6 at 400 °C.", "forward at 125 °C": {"log10_per_second": {"HSE06": -1.6, "HISS": -2.2, "r²SCAN": 0.7, "r²SCAN+rVV10": 1.1, "RPBE": -3.4}, "spread_in_decades": 4.5, "rate_over_that_with_D_for_every_moving_H": 2.4}, "forward at 400 °C": {"log10_per_second": {"HSE06": 4.6, "HISS": 4.2, "r²SCAN": 5.9, "r²SCAN+rVV10": 6.1, "RPBE": 3.5}, "spread_in_decades": 2.6, "rate_over_that_with_D_for_every_moving_H": 1.8}, "reverse at 125 °C": {"log10_per_second": {"HSE06": 2.6, "HISS": 1.5, "r²SCAN": 3.5, "r²SCAN+rVV10": 3.6, "RPBE": 4.1}, "spread_in_decades": 2.6, "rate_over_that_with_D_for_every_moving_H": 2.0}, "reverse at 400 °C": {"log10_per_second": {"HSE06": 7.1, "HISS": 6.4, "r²SCAN": 7.6, "r²SCAN+rVV10": 7.7, "RPBE": 8.0}, "spread_in_decades": 1.6, "rate_over_that_with_D_for_every_moving_H": 1.6}}, "electrons_in_HSE06": {"gap of Si, eV": 1.13, "start": {"iao_charges": {"Cl237": -0.29, "H238": 0.22, "Si109": 0.55, "Si110": 0.55}}, "top": {"iao_charges": {"Cl237": -0.43, "H238": 0.04, "Si109": 0.67, "Si110": 0.66}}, "end": {"iao_charges": {"Cl237": -0.36, "H238": -0.17, "Si109": 0.75, "Si110": 0.84}}}, "ends_in_HSE06": {"start": [{"atom": "Cl237", "bonds_angstrom": {"H238": 1.319}}, {"atom": "H238", "bonds_angstrom": {"Cl237": 1.319}}, {"atom": "Si109", "bonds_angstrom": {"O222": 1.652, "Si105": 2.385, "Si100": 2.437, "Si110": 2.507}, "bond_angles_degrees": [101.9, 105.6, 106.1, 107.3, 117.1, 117.3]}, {"atom": "Si110", "bonds_angstrom": {"O224": 1.647, "Si101": 2.34, "Si102": 2.379, "Si109": 2.507}, "bond_angles_degrees": [102.1, 104.1, 105.7, 110.6, 111.1, 122.7]}], "end": [{"atom": "Cl237", "bonds_angstrom": {"Si110": 2.244}}, {"atom": "H238", "bonds_angstrom": {"Si109": 1.565, "Si110": 1.82}, "bond_angles_degrees": [149.8]}, {"atom": "Si109", "bonds_angstrom": {"H238": 1.565, "O222": 1.618, "Si100": 2.364, "Si105": 2.37}, "bond_angles_degrees": [90.4, 102.5, 106.0, 112.5, 116.2, 123.2]}, {"atom": "Si110", "bonds_angstrom": {"O224": 1.64, "H238": 1.82, "Cl237": 2.244, "Si102": 2.345, "Si101": 2.422}}]}, "near_atoms_in_HSE06_angstrom": {"start": {"H238": [1.77, -1.67, 3.44], "Cl237": [2.17, -0.7, 4.23], "Si110": [-0.74, 1.18, -0.84], "Si109": [-0.73, -1.32, -0.71], "O222": [-0.46, -2.0, 0.78], "O224": [-1.03, 2.14, 0.47], "Si102": [1.31, 1.78, -1.89], "Si105": [1.17, -1.88, -2.02], "O231": [-2.87, -0.24, 1.7], "Si169": [-0.62, 2.67, 1.93], "O206": [-1.08, 1.4, 2.91], "Si114": [3.18, -1.24, -0.97], "Si180": [-0.55, -2.67, 2.25], "Si111": [3.35, 1.11, -0.81], "O191": [-1.14, -1.41, 3.19], "Si95": [1.26, -0.02, -3.46], "O223": [0.99, 2.98, 1.82], "Si101": [-2.56, 1.67, -2.23], "Si100": [-2.7, -2.07, -1.93], "O205": [3.58, -1.75, 0.57], "H119": [-0.7, -4.01, -0.74], "O197": [3.86, 1.29, 0.74], "N132": [1.02, -3.18, 2.81], "Si92": [-2.65, -0.25, -3.52], "H150": [3.72, 1.25, 3.18], "Si163": [2.1, -4.38, 2.02], "Si147": [1.43, -4.12, 4.32], "N140": [2.92, -4.52, 3.57], "O190": [3.2, 1.79, 5.63], "O186": [1.51, -3.69, 5.89]}, "top, those over 0.1 Å from the start": {"H238": [0.0, 0.0, 0.0], "Cl237": [1.25, 0.06, 1.16], "Si110": [-0.74, 1.37, -0.86], "Si109": [-0.76, -1.52, -0.74], "O222": [-0.68, -2.18, 0.74], "O224": [-1.09, 2.29, 0.44], "O197": [4.0, 1.34, 0.68], "H150": [3.69, 1.15, 3.13]}, "end, those over 0.1 Å from the start": {"H238": [-1.1, -0.26, -0.82], "Cl237": [0.82, 0.36, 0.75], "Si110": [-0.51, 1.46, -0.69], "Si109": [-0.8, -1.79, -0.81], "O222": [-0.61, -2.2, 0.74], "O224": [-1.09, 2.51, 0.43], "Si102": [1.41, 1.85, -1.97], "Si169": [-0.66, 2.8, 1.97], "O206": [-1.16, 1.5, 2.88], "O223": [0.95, 3.08, 1.92], "Si101": [-2.45, 1.64, -2.13], "Si100": [-2.79, -2.2, -2.02], "H150": [3.68, 1.16, 3.13]}}, "other_routes_in_r²SCAN": ["It came to the given one's energies again."], "run_times": ["r²SCAN relaxation in our DFT code (236 atoms): 60 s on 16 vCPUs (AMD EPYC).", "r²SCAN single point with a search for lower states in our DFT code (236 atoms): 93 s on 16 vCPUs (AMD EPYC).", "sketches of the reaction's routes from a model of springs: 4 s on 2 vCPUs (Intel Xeon).", "searches for saddles and their ends with a learned potential, and not DFT (238 atoms): 23 s on one shared H100.", "r²SCAN single point in our DFT code, 3 runs (238 atoms): 29 to 127 s each on 16 vCPUs (AMD EPYC 9755, AMD EPYC 9R45, Intel Xeon).", "r²SCAN relaxation of a reaction's end in our DFT code, 4 runs (238 atoms): 51 to 241 s each on 16 vCPUs (AMD EPYC, Intel Xeon).", "search of the reaction's routes with the learned potential PET-MAD (238 atoms): 650 s on 16 vCPUs (Intel Xeon).", "r²SCAN relaxation of a reaction's end in our DFT code, 2 runs (238 atoms): 12 to 19 s each on one H100.", "r²SCAN elastic band in our DFT code, 2 runs (238 atoms): 52 to 54 s each on one H100.", "r²SCAN single point with a search for lower states in our DFT code, 3 runs (238 atoms): 17 to 20 s each on one H100.", "HSE06 relaxation in our DFT code (236 atoms): 245 s on 16 vCPUs (AMD EPYC).", "HSE06 single point with a search for lower states in our DFT code (236 atoms): 29 s on one H200.", "HSE06 relaxation of a reaction's end in our DFT code, 2 runs (238 atoms): 14 to 15 s each on one H100.", "HSE06 elastic band in our DFT code (238 atoms): 104 s on one H100.", "HSE06 single point with a search for lower states in our DFT code, 3 runs (238 atoms): 31 to 38 s each on one H100.", "HISS single point with a search for lower states in our DFT code, 3 runs (238 atoms): 47 to 84 s each on one H100.", "HISS single point with a search for lower states in our DFT code (236 atoms): 48 s on one H200.", "RPBE single point with a search for lower states in our DFT code, 3 runs (238 atoms): 10 to 11 s each on one H100.", "RPBE single point with a search for lower states in our DFT code (236 atoms): 75 s on 16 vCPUs (AMD EPYC).", "r²SCAN+rVV10 single point with a search for lower states in our DFT code, 3 runs (238 atoms): 10 to 17 s each on one H100.", "r²SCAN+rVV10 single point with a search for lower states in our DFT code (236 atoms): 316 s on 16 vCPUs (Intel Xeon).", "r²SCAN displacements of hydrogen in our DFT code, 3 runs (238 atoms): 124 to 190 s each on 16 vCPUs (AMD EPYC, AMD EPYC 9R45, Intel Xeon)."]}